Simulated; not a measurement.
{"formula": "RbMgAsO4·6H2O", "space_group": "Pmn2_1", "property": "electric field gradients and quadrupole couplings", "method": {"name": "r²SCAN+rVV10", "program": "dft", "known_error": "In our tests on 74 crystals, 83 quadrupole couplings of various elements lay typically 10% from the measured ones, and within 25% four times in five, though small ones can be far off."}, "notes": ["The gradients are for atoms at rest. Vzz is the tensor's principal value of largest size. A coupling is the size of eQVzz/h, for the isotope's tabulated quadrupole moment Q (Stone, IAEA, INDC(NDS)-0833, 2021). A site's number counts its element's sites in the structure's order.", "Our tests had no ²H. Where water or a CH₃, NH₃ or NH₄ group turns, a measured coupling is an average, and can be far smaller.", "The remaining notes are on the crystal's structure and ground state.", "The gap in r²SCAN+rVV10 is typically 20 to 30% too narrow, by our tests."], "caution": "Some of these results are doubtful; see the notes after them.", "structure": {"cell": {"a": 6.858, "b": 6.162, "c": 11.398}, "sites": [["Rb", "2a", 0, 0.1627, 0.01], ["Mg", "2a", 0, 0.1069, 0.3526], ["H", "2a", 0, 0.6564, 0.3855], ["H", "2a", 0, 0.7729, 0.5117], ["H", "4b", 0.1153, 0.4863, 0.235], ["H", "4b", 0.1776, 0.6998, 0.9221], ["H", "4b", 0.1773, 0.9076, 0.7052], ["H", "4b", 0.204, 0.2805, 0.5396], ["H", "4b", 0.2409, 0.8541, 0.2194], ["As", "2a", 0, 0.5219, 0.7174], ["O", "2a", 0, 0.4213, 0.2757], ["O", "2a", 0, 0.5493, 0.8642], ["O", "2a", 0, 0.7701, 0.6523], ["O", "2a", 0, 0.7968, 0.4249], ["O", "4b", 0.2037, 0.3916, 0.6723], ["O", "4b", 0.2092, 0.0081, 0.2355], ["O", "4b", 0.2233, 0.2087, 0.4626]], "relaxed_in": "r²SCAN+rVV10", "starting_structure": "a calculated one from the Materials Project"}, "values": {"sites": {"Rb": {"Vzz_1e21_V_per_m2": -4.55, "asymmetry": 0.37, "isotope": "87Rb", "quadrupole_coupling_size_MHz": 14.7, "highest_NQR_line_MHz": 7.51}, "Mg": {"Vzz_1e21_V_per_m2": 0.71, "asymmetry": 0.29, "isotope": "25Mg", "quadrupole_coupling_size_MHz": 3.41, "highest_NQR_line_MHz": 1.01}, "H1": {"Vzz_1e21_V_per_m2": 3.67, "asymmetry": 0.12, "isotope": "2H", "quadrupole_coupling_size_MHz": 0.254, "highest_NQR_line_MHz": 0.198}, "H2": {"Vzz_1e21_V_per_m2": 2.66, "asymmetry": 0.17, "isotope": "2H", "quadrupole_coupling_size_MHz": 0.184, "highest_NQR_line_MHz": 0.146}, "H3": {"Vzz_1e21_V_per_m2": 2.64, "asymmetry": 0.15, "isotope": "2H", "quadrupole_coupling_size_MHz": 0.182, "highest_NQR_line_MHz": 0.143}, "H4": {"Vzz_1e21_V_per_m2": 2.79, "asymmetry": 0.14, "isotope": "2H", "quadrupole_coupling_size_MHz": 0.193, "highest_NQR_line_MHz": 0.152}, "H5": {"Vzz_1e21_V_per_m2": 2.7, "asymmetry": 0.17, "isotope": "2H", "quadrupole_coupling_size_MHz": 0.187, "highest_NQR_line_MHz": 0.148}, "H6": {"Vzz_1e21_V_per_m2": 2.94, "asymmetry": 0.12, "isotope": "2H", "quadrupole_coupling_size_MHz": 0.203, "highest_NQR_line_MHz": 0.159}, "H7": {"Vzz_1e21_V_per_m2": 2.98, "asymmetry": 0.13, "isotope": "2H", "quadrupole_coupling_size_MHz": 0.206, "highest_NQR_line_MHz": 0.161}, "As": {"Vzz_1e21_V_per_m2": 1.7, "asymmetry": 0.96, "Vzz_axis": "at 87° to its shortest bond (to O)", "isotope": "75As", "quadrupole_coupling_size_MHz": 12.8, "highest_NQR_line_MHz": 7.31}, "O1": {"Vzz_1e21_V_per_m2": -11.0, "asymmetry": 0.8, "isotope": "17O", "quadrupole_coupling_size_MHz": 6.79, "highest_NQR_line_MHz": 1.86}, "O2": {"Vzz_1e21_V_per_m2": 12.5, "asymmetry": 0.08, "isotope": "17O", "quadrupole_coupling_size_MHz": 7.73, "highest_NQR_line_MHz": 2.32}, "O3": {"Vzz_1e21_V_per_m2": 11.4, "asymmetry": 0.06, "isotope": "17O", "quadrupole_coupling_size_MHz": 7.07, "highest_NQR_line_MHz": 2.12}, "O4": {"Vzz_1e21_V_per_m2": -13.3, "asymmetry": 0.79, "isotope": "17O", "quadrupole_coupling_size_MHz": 8.26, "highest_NQR_line_MHz": 2.26}, "O5": {"Vzz_1e21_V_per_m2": 11.8, "asymmetry": 0.16, "isotope": "17O", "quadrupole_coupling_size_MHz": 7.33, "highest_NQR_line_MHz": 2.19}, "O6": {"Vzz_1e21_V_per_m2": -12.3, "asymmetry": 0.73, "isotope": "17O", "quadrupole_coupling_size_MHz": 7.6, "highest_NQR_line_MHz": 2.1}, "O7": {"Vzz_1e21_V_per_m2": -12.0, "asymmetry": 0.77, "isotope": "17O", "quadrupole_coupling_size_MHz": 7.45, "highest_NQR_line_MHz": 2.05}}}, "ground_state": {"method": "r²SCAN+rVV10", "program": "dft", "energy_above_hull_meV_per_atom": 0, "magnetic_order": "none"}, "notes_on_the_results": {"notes": ["By Löwdin's projections, As's p orbital along the axis of Vzz holds 0.68 electrons, and the two across it 0.67 each on average. These counts move charge from anions to cations, so they compare only between sites with like neighbours, and to about 0.03 electron. In our tests an imbalance of under 0.2 electron followed the gradient poorly.", "Where the asymmetry is near 1, Vzz's sign and axis say little."]}, "run_times": {"this_property": ["r²SCAN+rVV10 single point with electric field gradients (50 atoms, 90 k-points): 19 s on 16 vCPUs (AMD EPYC).", "r²SCAN+rVV10 single point (50 atoms, 90 k-points): 33 s on 16 vCPUs (AMD EPYC).", "Together these used 14 vCPU-minutes."]}}